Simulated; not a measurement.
{"formula": "MnFe", "space_group": "Imma", "property": "magnetocrystalline anisotropy and orbital moments", "method": {"name": "r²SCAN with spin–orbit coupling, in the projected form, by second variation, summed by tetrahedra", "program": "dft", "known_error": "On 20 ferromagnetic metals in our tests, given their measured structures and orders, it had the measured easy direction for 16 and the anisotropy constant within a factor of two for 10, but another order can reverse its sign. r²SCAN has no unique form for spins that can tilt. On 60 random magnets with small cells, in the DFT code but with smearing, older PAW data and coarser k-meshes, the spin–orbit part in its multicollinear form, which we trust less, differed from the projected form's by a median of 21%, and had the other sign for 6. In the projected form, second variation came within 10% of self-consistent runs for 56 of the 58 of those that had both."}, "notes": ["These values belong to the calculated collinear order, which may well not be the real one, and another order would have others.", "In the calculated order, spins are opposed in all of the Mn–Mn pairs at 2.49 Å and in none of the Fe–Fe pairs at 2.51 Å. The real crystal's pattern can be another.", "The anisotropy is for 0 K, and includes the dipolar energy. We haven't tested the orbital moments against measurements.", "The remaining notes are on the crystal's structure and ground state.", "r²SCAN puts the magnetic metals Cr, Fe and Co too low in energy beside many of their compounds, so one that has been made can seem unstable, most of all where that element is among its competing phases.", "A non-collinear magnetic order, of which none was calculated, may be lower.", "r²SCAN can give a metal moments that are too large, or that the real one lacks, and can choose the wrong order.", "r²SCAN's large moments on Mn made several metals' volumes over 5% too large in our tests."], "caution": "Some of these results are doubtful; see the notes after them.", "structure": {"cell": {"a": 4.107, "b": 4.163, "c": 6.004}, "sites": [["Mn", "4e", 0, 0.25, 0.1141], ["Fe", "4e", 0, 0.25, 0.6293]], "relaxed_in": "r²SCAN", "starting_structure": "a calculated one from the Alexandria database"}, "values": {"anisotropy_constant_MJ_per_m3": 0.071, "anisotropy_energy_meV_per_magnetic_atom": 0.0057, "easy_axis": "a", "hard_axis": "c", "direction_is_clear_of_the_k_point_error": true, "orbital_moments_μB": {"spins along a": {"Mn": 0.007, "Fe": 0.045}, "spins along b": {"Mn": 0.004, "Fe": 0.045}}}, "ground_state": {"method": "r²SCAN", "program": "dft", "energy_above_hull_meV_per_atom": 108, "magnetic_order": "antiferromagnetic"}, "notes_on_the_results": {"notes": ["Spin–orbit coupling is added to the collinear state by second variation. In r²SCAN the spin moments within atomic spheres are Mn ±3.41, Fe ±2.83 μB. The magnetic atoms are taken to be those of Mn and Fe.", "The easiest direction is a. Spins along b cost 0.0057 meV per magnetic atom more, and along c, the hardest, 0.1141. The barrier between the first two is K = 0.071 MJ/m³, to within about 0.009 from the k-points and how they are summed.", "In meV per magnetic atom, the energy along b less that along a is made of +0.0028 from spin–orbit coupling in second variation with smearing, +0.0002 from removing the smearing and +0.0028 from the dipolar fields between the atoms (without a sample's shape). Half the change in each element's spin–orbit energy is Mn +0.0422, Fe −0.0388. That splits what two elements cause together equally between them, and would add up to the first part if second order were exact.", "Orbital moments are means over a site's atoms, projected on orthogonalised (Löwdin) atomic orbitals, in second variation, and positive where parallel to the atom's spin.", "The elements' parts nearly cancel, so second variation may be far off a self-consistent result.", "The dipolar part is summed over the spin density of the run without spin–orbit coupling. It leaves out each atom's field on itself, taking an atom to be all the points that lie nearest to it. With touching spheres as the atoms, it would be +0.0036 meV per magnetic atom, in place of +0.0028.", "In its projected form, r²SCAN sees the spin density only along the direction that is being tested, so a tilt of the spins away from that direction has no exchange field.", "The finest k-mesh has 3,600 points. The directions' energies are summed on it by tetrahedra, which have no smearing but converge more slowly with the k-mesh. The density, the spin and orbital moments and the elements' shares have a Gaussian smearing of 0.1 eV. The PAW data and the cutoff, of 561 eV, are the defaults of the DFT code.", "The remaining notes are on the crystal's structure and ground state.", "The crystal's relaxation moved far from the starting structure.", "The crystal's relaxation began in space group Pnma with 8 atoms in the primitive cell, and ended within 0.03 Å of the higher symmetry of space group Imma."]}, "run_times": {"this_property": ["r²SCAN single point (8 atoms, 450 k-points, spin-polarised): 22 s on 4 vCPUs (Intel Xeon).", "NumPy and SciPy, dipolar sum over the spin density: 4 s on 4 vCPUs (Intel Xeon).", "r²SCAN single point with force-theorem magnetic anisotropy, continued from the converged state (8 atoms, 450 k-points, 3,600-point k-mesh for the non-self-consistent bands, spin-polarised): 6.2 min on 4 vCPUs (Intel Xeon).", "Together these used 27 vCPU-minutes."]}}